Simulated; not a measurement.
{"formula": "RbLiPaTe4", "space_group": "P2_1/m", "property": "electric field gradients and quadrupole couplings", "method": {"name": "r²SCAN+rVV10", "program": "dft", "known_error": "In our tests on 74 crystals, 83 quadrupole couplings of various elements lay typically 10% from the measured ones, and within 25% four times in five, though small ones can be far off."}, "notes": ["The gradients are for atoms at rest. Vzz is the tensor's principal value of largest size. A coupling is the size of eQVzz/h, for the isotope's tabulated quadrupole moment Q (Stone, IAEA, INDC(NDS)-0833, 2021). A site's number counts its element's sites in the structure's order.", "Spin–orbit coupling is left out, which can move the gradients at and beside Pa and Te. In our tests it moved some heavy elements' by next to nothing, and Bi's in Bi₂Se₃ by over half.", "The remaining notes are on the crystal's structure and ground state.", "Few compounds of Pa have been made, so a missing competing phase is likelier than usual.", "DFT can miss strong correlation in the 5f bands of protactinium, so the real states at the Fermi level may be quite different."], "caution": "Some of these results are doubtful; see the notes after them.", "values": {"sites": {"Rb": {"Vzz_1e21_V_per_m2": 1.73, "asymmetry": 0.58, "isotope": "87Rb", "quadrupole_coupling_size_MHz": 5.59, "highest_NQR_line_MHz": 2.95}, "Li": {"Vzz_1e21_V_per_m2": -0.09, "asymmetry": 0.95, "Vzz_axis": "towards a neighbouring Te", "isotope": "7Li", "quadrupole_coupling_size_MHz": 0.087, "highest_NQR_line_MHz": 0.049}, "Pa": {"Vzz_1e21_V_per_m2": null}, "Te1": {"Vzz_1e21_V_per_m2": 4.13, "asymmetry": 0.94}, "Te2": {"Vzz_1e21_V_per_m2": 13.3, "asymmetry": 0.26}, "Te3": {"Vzz_1e21_V_per_m2": 43.4, "asymmetry": 0.1}}}, "structure": {"cell": {"a": 7.648, "b": 6.271, "c": 10.08, "beta": 109.87}, "sites": [["Rb", "2e", 0.2261, 0.25, 0.0535], ["Li", "2e", 0.7419, 0.25, 0.6896], ["Pa", "2e", 0.2714, 0.25, 0.5631], ["Te", "2e", 0.5398, 0.25, 0.852], ["Te", "2e", 0.5618, 0.25, 0.4136], ["Te", "4f", 0.0257, 0.5092, 0.6988]], "relaxed_in": "r²SCAN+rVV10", "starting_structure": "a calculated one from the Alexandria database"}, "ground_state": {"method": "r²SCAN+rVV10", "program": "dft", "energy_above_hull_meV_per_atom": 57, "magnetic_order": "none"}, "notes_on_the_results": {"notes": ["In 10²¹ V/m², Vzz comes out as +18.9 (asymmetry 0.66) at Pa. That isn't given as a value, since the f shell may be partly filled, and this calculation can't be relied on for which of its orbitals are filled.", "At Rb, Te1, Te2 and Te3, a coarser mesh of k-points may change the gradient by up to a quarter, or by 0.04 × 10²¹ V/m² where it is small.", "Where the asymmetry is near 1, Vzz's sign and axis say little.", "The remaining notes are on the crystal's structure and ground state.", "Spin–orbit coupling takes the ground state's density of states at the Fermi level from 0.15 to 0.24 per eV per atom."]}, "run_times": {"this_property": ["r²SCAN+rVV10 single point with electric field gradients, 2 runs (14 atoms): 42 s (210 k-points) and 65 s (420 k-points) on 16 vCPUs (Intel Xeon)."]}}